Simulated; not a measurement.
{"subject": "A step of wet etching: the Ge–Ge bond of GeH₂(OH)–GeH₃, attacked in water by F⁻ with NH₄⁺, with 3 further water molecules", "context": "The cluster is a free molecule that stands for one site of germanium, with no lattice to hold it. The etchant is met in ammonium fluoride. Clusters and etchants are crossed systematically, so this needn't be a workable etch, and one step's rate isn't a film's etch rate.", "cluster_smiles": "[OH][GeH2:1][GeH3:2]", "etchant_smiles": "[F-:3].[NH4+]", "numbered_atoms": "1 is the centre, 2 leaves it, and 3 or an atom like it attacks. Protons on N, O, S and halogens are free to move, so the names are of the starting forms.", "total_charge": 0, "method": {"search": "A learned potential (OrbMol-v2), with a correction for the solvent that we fitted to DFT, searched at random for the complexes, intermediates and saddles, with protons passing directly or by way of the other molecules. It kept only paths on which the named etchant breaks the named bond, though a water may bind the centre too, and which leave the cluster's other bonds whole. So an attack by another of the molecules, on another bond or on a capping group may be faster. Most of that search ran on a quicker network that we taught to copy the potential, which then refined the lowest. All structures are closed shells, so no path by way of radicals, or of the solid's own electrons and holes, was searched.", "structures_and_vibrations": "B3LYP-D4 in PySCF, in a C-PCM continuum of water with SMD's radii (but at least 2 Å for metals), then converged the lowest candidates, followed each saddle downhill to both its ends by relaxations in short steps, and gave the vibrations, by differences of its forces. Its basis is def2-SVP on H to F, and def2-TZVP on heavier atoms without the main groups' f functions, with diffuse functions on N, chalcogens and halogens. Every structure, vibration and energy here is from DFT or beyond. ", "energies": "Final energies are single points by PySCF, in the def2-TZVPD basis with density fitting, in SMD's continuum of water at 25 °C, with SMD18's radii for Br and I and at least 2 Å for each metal. Elements past Kr have def2's scalar-relativistic core potentials, and there is no other relativity, no spin–orbit coupling and no counterpoise correction. The second continuum is C-PCM, with 1.2 times the van der Waals radii (1.32 Å for H, and at least 2.4 Å for metals) and no surface tensions. The values in a vacuum are on the same structures. There most ions with two or more negative charges don't bind their last electrons, which only the basis holds in. CCSD(T) is a composite estimate of its basis limit in a vacuum, with ωB97M-V's solvation energy added: Hartree–Fock in quadruple zeta, MP2's correlation extrapolated from triple and quadruple zeta (both by PySCF), and Psi4's DLPNO-CCSD(T) less its local MP2 in triple zeta, with its normal cut-offs, but for a tight one on pairs and looser ones on triples. The bases are jun-cc-pV(n+d)Z for H, B to F and Al to Cl, cc-pwCVnZ for the d block, and aug-cc-pwCVnZ less its highest diffuse shell for the heavier p block, with core potentials from Cu on. The d block's outer cores and the heavier p block's d shells are correlated, and other cores are frozen. On 14 small reactions of ours, the local approximation was 0.014 eV (0.6% of their mean size) from canonical CCSD(T) on average, and at most 0.04 eV (3%), and bound every complex a little too weakly.", "charges_and_bond_orders": "Charges, Wiberg's bond orders (both in intrinsic atomic orbitals) and frontier levels are ωB97M-V's in SMD. Atoms are numbered by their lines in that point's own structure, and angles are in degrees.", "free_energies": "A free energy adds to each method's energy the zero-point and thermal terms of a rigid rotor and harmonic oscillator, with Grimme's free-rotor entropy for soft modes, at 1 mol/L. Each state is the lowest arrangement that was found for it, with no symmetry number or entropy of conformers, so values are for one bond. Changes of conformer and of hydrogen bonds, the moves of protons away from an intermediate's centre or within the reactants' and products' complexes, and a metal's uptake of water are all taken to be fast.", "barriers_and_rates": "The barrier is the largest rise in free energy along the path, from the separate reactants, their complex, or any intermediate that is reached before that rise's top. B3LYP-D4, with estimated thermal terms, judges which minima off the path are so reached. But where such a minimum seemed deep enough to raise the barrier, and its way in lay within about 30 kJ/mol of that top, ωB97M-V at 25 °C settles it for all methods. Every method's barrier is along the path that is lowest by ωB97M-V, which needn't be its own lowest. Rates are Eyring's, with no tunnelling or recrossing. The continuum is that of pure water at 25 °C at every temperature, which is a rough stand-in for a hot or concentrated bath, and its own entropy is counted in the energy. Bringing molecules together costs a gas's entropy here, so a barrier from the separate reactants probably grows too fast with temperature, by roughly 15 kJ/mol in 100 K, and these rates give no reliable activation energy."}, "known_errors": "These calculations missed their check against measurements, in every method. On 31 measured rates of molecules in water, ωB97M-V's barriers are 13 kJ/mol (17%) off on average, which is over a hundredfold in rate. It orders 49 of 53 clearly different pairs of molecules' rates rightly, but its differences are about as far off as the measured ones are large. Against 19 etch rates of Si, Ge and their compounds, each taken as one site's barrier, it's 27 kJ/mol (30%) off, and orders only 16 of 21 clear pairs rightly, so it doesn't predict selectivities. Its 22 activation energies are 30 kJ/mol (51%) too low on average. No molecule tested an oxidation, fluoride's attack on Si, or any bond of Si or Ge but Si–O, and nothing tested HfO₂, ZrO₂, a low-k film or any III–V compound but AlN. For bonds of Ge, ωB97M-V rightly makes SiGe slower than Si in TMAH, but with a barrier 40 kJ/mol (46%) too high. That of Ge in H₂O₂ is 57 (83%) too high, which wrongly makes it slower than Si there, though it really etches far faster. In our own tests, three new searches in place of the one, with an earlier and less thorough way of following them up, moved 102 barriers by 4 kJ/mol (6%) on average, 13 of them by over 10, and by at most 26. Converging and vibrating the structures again in a triple-zeta basis on every atom moved 21 smaller cases' barriers by 1.2 kJ/mol (1.4%) on average, and by at most 4. The forces leave out the grid's response. Adding it, on a finer grid, moved 34 structures' free energies by 0.3 kJ/mol on average (0.4% of a typical barrier), and by at most 3.", "separate_reactants": {"about": "The zero of every level is the cluster alone at 1 mol/L, and the etchant together with its waters at 1 mol/L, each in the continuum. That leaves out the coming together of F⁻ and NH₄⁺ from a dilute bath, whose free energy is −6 kJ/mol by ωB97M-V at 1 mol/L, from three waters round each. The etchant's waters are arranged as in a further search, for forms with fewer hydrogen bonds, whose softer vibrations lower the free energy. ", "cluster": {"centre": "Ge2", "centre's_charge": 0.71, "centre's_neighbours": [{"atoms": "Ge2–Ge3", "group": "GeH₃, which leaves", "length_ang": 2.438, "bond_order": 0.96, "charge": 0.25}, {"atoms": "Ge2–O1", "group": "OH", "length_ang": 1.837, "bond_order": 0.73, "charge": -0.9, "hydrogen_bonds_accepted": 0, "angle_from_the_leaving_atom": 110}, {"atoms": "Ge2–H5", "group": "H", "length_ang": 1.545, "bond_order": 0.93, "charge": -0.11, "angle_from_the_leaving_atom": 113}, {"atoms": "Ge2–H6", "group": "H", "length_ang": 1.539, "bond_order": 0.95, "charge": -0.1, "angle_from_the_leaving_atom": 114}], "highest_filled_eV": -9.608, "lowest_empty_eV": 1.107}, "etchant_with_its_waters": {"molecules": "F⁻ + NH₄⁺ + 3 H₂O", "highest_filled_eV": -11.274, "imaginary_modes_counted_as_real_per_cm": ["50i", "33i", "23i", "15i"]}}, "mechanism": "associative: the centre takes a new group, and the bond breaks afterwards", "lowest_path_found": [{"point": "the reactants' complex", "molecules": "Ge₂H₆O + F⁻ + NH₄⁺ + 3 H₂O", "free_energy_at_25_C_kJ_per_mol": {"ωB97M-V": 35.9, "PBE0-D3(BJ)": 28.3, "r²SCAN-D4": 30.0, "LC-ωPBE-D3(BJ)": 37.6, "ωB97M-V in C-PCM": 34.2}, "energy_without_thermal_terms_by_ωB97M-V_kJ_per_mol": -44.7, "centre": "Ge2", "centre's_charge": 0.69, "centre's_neighbours": [{"atoms": "Ge2–Ge3", "group": "GeH₃, which leaves", "length_ang": 2.439, "bond_order": 0.96, "charge": 0.24}, {"atoms": "Ge2–O1", "group": "OH", "length_ang": 1.829, "bond_order": 0.74, "charge": -0.88, "hydrogen_bonds_accepted": 1, "angle_from_the_leaving_atom": 109}, {"atoms": "Ge2–H10", "group": "H", "length_ang": 1.542, "bond_order": 0.94, "charge": -0.1, "angle_from_the_leaving_atom": 112}, {"atoms": "Ge2–H11", "group": "H", "length_ang": 1.544, "bond_order": 0.94, "charge": -0.1, "angle_from_the_leaving_atom": 113}]}, {"point": "held point 1", "what": "No lower saddle was found for this part, in which Ge2–F4 forms. In its place this is the structure relaxed with Ge2–F4 held apart, from which DFT falls to the bonded side when it's let go.", "force_left_on_that_bond_eV_per_ang": 0.09, "free_energy_at_25_C_kJ_per_mol": {"ωB97M-V": 58.7, "PBE0-D3(BJ)": 55.9, "r²SCAN-D4": 57.1, "LC-ωPBE-D3(BJ)": 58.7, "ωB97M-V in C-PCM": 56.1}, "energy_without_thermal_terms_by_ωB97M-V_kJ_per_mol": -8.6, "centre": "Ge2", "centre's_charge": 0.69, "centre's_neighbours": [{"atoms": "Ge2–Ge3", "group": "GeH₃, which leaves", "length_ang": 2.437, "bond_order": 0.97, "charge": 0.26}, {"atoms": "Ge2–O1", "group": "OH", "length_ang": 1.853, "bond_order": 0.69, "charge": -0.85, "hydrogen_bonds_accepted": 1, "angle_from_the_leaving_atom": 108}, {"atoms": "Ge2–F4", "group": "F", "length_ang": 3.367, "bond_order": 0, "charge": -0.74, "hydrogen_bonds_accepted": 2, "angle_from_the_leaving_atom": 69}, {"atoms": "Ge2–H10", "group": "H", "length_ang": 1.534, "bond_order": 0.95, "charge": -0.09, "angle_from_the_leaving_atom": 117}, {"atoms": "Ge2–H11", "group": "H", "length_ang": 1.544, "bond_order": 0.94, "charge": -0.1, "angle_from_the_leaving_atom": 113}]}, {"point": "intermediate 1", "what": "an adduct", "molecules": "Ge₂H₆OF⁻ + NH₄⁺ + 3 H₂O", "free_energy_at_25_C_kJ_per_mol": {"ωB97M-V": 45.3, "PBE0-D3(BJ)": 45.9, "r²SCAN-D4": 43.3, "LC-ωPBE-D3(BJ)": 48.5, "ωB97M-V in C-PCM": 40.9}, "energy_without_thermal_terms_by_ωB97M-V_kJ_per_mol": -26.6, "centre": "Ge2", "centre's_charge": 0.69, "centre's_neighbours": [{"atoms": "Ge2–Ge3", "group": "GeH₃, which leaves", "length_ang": 2.431, "bond_order": 0.97, "charge": 0.24}, {"atoms": "Ge2–O1", "group": "OH", "length_ang": 1.911, "bond_order": 0.59, "charge": -0.89, "hydrogen_bonds_accepted": 1, "angle_from_the_leaving_atom": 102}, {"atoms": "Ge2–F4", "group": "F", "length_ang": 2.379, "bond_order": 0.17, "charge": -0.68, "hydrogen_bonds_accepted": 2, "angle_from_the_leaving_atom": 81}, {"atoms": "Ge2–H10", "group": "H", "length_ang": 1.532, "bond_order": 0.94, "charge": -0.1, "angle_from_the_leaving_atom": 120}, {"atoms": "Ge2–H11", "group": "H", "length_ang": 1.538, "bond_order": 0.94, "charge": -0.1, "angle_from_the_leaving_atom": 117}]}, {"point": "saddle 1", "what": "Between the two ends of its descents, Ge2–Ge3 breaks.", "unstable_mode_per_cm": "41i", "that_mode_mostly_changes": ["Ge2–Ge3"], "free_energy_at_25_C_kJ_per_mol": {"ωB97M-V": 128.5, "PBE0-D3(BJ)": 129.0, "r²SCAN-D4": 128.0, "LC-ωPBE-D3(BJ)": 149.9, "ωB97M-V in C-PCM": 115.4}, "energy_without_thermal_terms_by_ωB97M-V_kJ_per_mol": 60.8, "centre": "Ge2", "centre's_charge": 1.19, "centre's_neighbours": [{"atoms": "Ge2–Ge3", "group": "GeH₃, which leaves", "length_ang": 3.368, "bond_order": 0.17, "charge": -0.35}, {"atoms": "Ge2–O1", "group": "OH", "length_ang": 1.795, "bond_order": 0.76, "charge": -0.85, "hydrogen_bonds_accepted": 1, "angle_from_the_leaving_atom": 92}, {"atoms": "Ge2–F4", "group": "F", "length_ang": 1.823, "bond_order": 0.55, "charge": -0.63, "hydrogen_bonds_accepted": 0, "angle_from_the_leaving_atom": 168}, {"atoms": "Ge2–H10", "group": "H", "length_ang": 1.523, "bond_order": 0.91, "charge": -0.1, "angle_from_the_leaving_atom": 84}, {"atoms": "Ge2–H11", "group": "H", "length_ang": 1.525, "bond_order": 0.9, "charge": -0.1, "angle_from_the_leaving_atom": 67}]}, {"point": "intermediate 2", "what": "an intermediate with the bond broken and a new group on the centre", "molecules": "GeH₃OF + GeH₃⁻ + NH₄⁺ + 3 H₂O", "free_energy_at_25_C_kJ_per_mol": {"ωB97M-V": 121.7, "PBE0-D3(BJ)": 121.2, "r²SCAN-D4": 118.6, "LC-ωPBE-D3(BJ)": 144.4, "ωB97M-V in C-PCM": 110.9}, "energy_without_thermal_terms_by_ωB97M-V_kJ_per_mol": 53.2, "centre": "Ge2", "centre's_charge": 1.24, "centre's_neighbours": [{"atoms": "Ge2–Ge3", "group": "GeH₃, which leaves", "length_ang": 4.326, "bond_order": 0, "charge": -0.37}, {"atoms": "Ge2–O1", "group": "OH", "length_ang": 1.783, "bond_order": 0.81, "charge": -0.84, "hydrogen_bonds_accepted": 1, "angle_from_the_leaving_atom": 45}, {"atoms": "Ge2–F4", "group": "F", "length_ang": 1.811, "bond_order": 0.56, "charge": -0.59, "hydrogen_bonds_accepted": 1, "angle_from_the_leaving_atom": 84}, {"atoms": "Ge2–H10", "group": "H", "length_ang": 1.523, "bond_order": 0.93, "charge": -0.08, "angle_from_the_leaving_atom": 153}, {"atoms": "Ge2–H11", "group": "H", "length_ang": 1.526, "bond_order": 0.92, "charge": -0.09, "angle_from_the_leaving_atom": 80}]}, {"point": "saddle 2", "what": "Between the two ends of its descents, H22 moves from O1 to Ge3.", "unstable_mode_per_cm": "1397i", "that_mode_mostly_changes": ["O1–H22", "Ge3–H22"], "free_energy_at_25_C_kJ_per_mol": {"ωB97M-V": 137.6, "PBE0-D3(BJ)": 129.4, "r²SCAN-D4": 119.4, "LC-ωPBE-D3(BJ)": 148.3, "ωB97M-V in C-PCM": 124.0}, "energy_without_thermal_terms_by_ωB97M-V_kJ_per_mol": 81.3, "centre": "Ge2", "centre's_charge": 1.22, "centre's_neighbours": [{"atoms": "Ge2–Ge3", "group": "GeH₄, which leaves", "length_ang": 4.209, "bond_order": 0, "charge": -0.09}, {"atoms": "Ge2–O1", "group": "O", "length_ang": 1.761, "bond_order": 0.87, "charge": -0.89, "hydrogen_bonds_accepted": 3, "angle_from_the_leaving_atom": 41}, {"atoms": "Ge2–F4", "group": "F", "length_ang": 1.81, "bond_order": 0.57, "charge": -0.62, "hydrogen_bonds_accepted": 0, "angle_from_the_leaving_atom": 102}, {"atoms": "Ge2–H10", "group": "H", "length_ang": 1.532, "bond_order": 0.91, "charge": -0.11, "angle_from_the_leaving_atom": 147}, {"atoms": "Ge2–H11", "group": "H", "length_ang": 1.533, "bond_order": 0.9, "charge": -0.12, "angle_from_the_leaving_atom": 74}], "other_changing_bonds": [{"atoms": "O1–H22", "length_ang": 1.283, "bond_order": 0.35}, {"atoms": "Ge3–H22", "length_ang": 1.813, "bond_order": 0.58}]}, {"point": "the products' complex", "molecules": "GeH₄O₂F⁻ + GeH₄ + NH₄⁺ + 2 H₂O", "free_energy_at_25_C_kJ_per_mol": {"ωB97M-V": 41.6, "PBE0-D3(BJ)": 55.7, "r²SCAN-D4": 41.9, "LC-ωPBE-D3(BJ)": 50.7, "ωB97M-V in C-PCM": 33.6}, "energy_without_thermal_terms_by_ωB97M-V_kJ_per_mol": -28.8, "centre": "Ge2", "centre's_charge": 1.17, "centre's_neighbours": [{"atoms": "Ge2–Ge3", "group": "GeH₄, which leaves", "length_ang": 4.694, "bond_order": 0, "charge": 0.38}, {"atoms": "Ge2–O1", "group": "OH", "length_ang": 1.84, "bond_order": 0.68, "charge": -0.86, "hydrogen_bonds_accepted": 1}, {"atoms": "Ge2–F4", "group": "F", "length_ang": 2.088, "bond_order": 0.3, "charge": -0.69, "hydrogen_bonds_accepted": 1}, {"atoms": "Ge2–O7", "group": "OH", "length_ang": 1.901, "bond_order": 0.59, "charge": -0.89, "hydrogen_bonds_accepted": 1}, {"atoms": "Ge2–H10", "group": "H", "length_ang": 1.532, "bond_order": 0.9, "charge": -0.12}, {"atoms": "Ge2–H11", "group": "H", "length_ang": 1.529, "bond_order": 0.89, "charge": -0.14}]}], "barrier": {"at_25_C_kJ_per_mol": {"ωB97M-V": 137.6, "PBE0-D3(BJ)": 129.4, "r²SCAN-D4": 128.0, "LC-ωPBE-D3(BJ)": 149.9, "ωB97M-V in C-PCM": 124.0}, "range_over_the_methods_kJ_per_mol": 25.9, "that_range_as_percent_of_ωB97M-V's_barrier": 19, "by_ωB97M-V_it_runs": "from the separate reactants to saddle 2", "its_parts_by_ωB97M-V_kJ_per_mol": {"energy_in_a_vacuum": -14.0, "the_continuum": 95.3, "zero_point_energy": -4.8, "thermal_enthalpy": -4.7, "minus_T_times_entropy": 65.7}, "the_same_rise_by_the_structures'_B3LYP-D4_kJ_per_mol": 140.1}, "rates": [{"celsius": 25, "barrier_by_ωB97M-V_kJ_per_mol": 137.6, "log10_of_the_rate_per_second_with_1_mol_per_L_of_etchant_with_its_parts_together": {"ωB97M-V": -11.3, "PBE0-D3(BJ)": -9.9, "r²SCAN-D4": -9.6, "LC-ωPBE-D3(BJ)": -13.5, "ωB97M-V in C-PCM": -8.9}}, {"celsius": 80, "barrier_by_ωB97M-V_kJ_per_mol": 149.3, "log10_of_the_rate_per_second_with_1_mol_per_L_of_etchant_with_its_parts_together": {"ωB97M-V": -9.2, "PBE0-D3(BJ)": -8.0, "r²SCAN-D4": -7.7, "LC-ωPBE-D3(BJ)": -10.9, "ωB97M-V in C-PCM": -7.2}}], "another_path": {"mechanism": "direct: no adduct of the new group was found to lie on the path", "points": ["the reactants' complex", {"point": "saddle 3", "what": "Between the two ends of its descents, Ge2–F4 forms and Ge2–Ge3 breaks.", "unstable_mode_per_cm": "37i", "that_mode_mostly_changes": ["Ge2–Ge3"], "free_energy_at_25_C_kJ_per_mol": {"ωB97M-V": 131.7, "PBE0-D3(BJ)": 132.6, "r²SCAN-D4": 130.5, "LC-ωPBE-D3(BJ)": 152.1, "ωB97M-V in C-PCM": 126.8}, "energy_without_thermal_terms_by_ωB97M-V_kJ_per_mol": 69.0, "centre": "Ge2", "centre's_charge": 1.24, "centre's_neighbours": [{"atoms": "Ge2–Ge3", "group": "GeH₃, which leaves", "length_ang": 3.851, "bond_order": 0.04, "charge": -0.4}, {"atoms": "Ge2–O1", "group": "OH", "length_ang": 1.803, "bond_order": 0.74, "charge": -0.84, "hydrogen_bonds_accepted": 1, "angle_from_the_leaving_atom": 62}, {"atoms": "Ge2–F4", "group": "F", "length_ang": 1.8, "bond_order": 0.59, "charge": -0.58, "hydrogen_bonds_accepted": 1, "angle_from_the_leaving_atom": 157}, {"atoms": "Ge2–H10", "group": "H", "length_ang": 1.526, "bond_order": 0.9, "charge": -0.1, "angle_from_the_leaving_atom": 95}, {"atoms": "Ge2–H11", "group": "H", "length_ang": 1.526, "bond_order": 0.91, "charge": -0.08, "angle_from_the_leaving_atom": 74}]}, "intermediate 2", "saddle 2", "the products' complex"], "barrier_at_25_C_kJ_per_mol": {"ωB97M-V": 137.6, "PBE0-D3(BJ)": 132.6, "r²SCAN-D4": 130.5, "LC-ωPBE-D3(BJ)": 152.1, "ωB97M-V in C-PCM": 126.8}}, "net_reaction": {"about": "That bond's reaction with the neutral reagent, between separate molecules in the continuum with no explicit water, each at 1 mol/L but for water, which is pure. Against eight measured equilibria, ωB97M-V's net reactions are 28 kJ/mol (109%) too favourable for the four in which HF replaces a borate's OH, and 6 (47%) off on average for the rest. Against the NBS tables (Wagman et al., J. Phys. Chem. Ref. Data 11, Suppl. 2, 1982), ωB97M-V in SMD hydrates a lone HF 14 kJ/mol (43%) too weakly, and a water 4 kJ/mol (16%) too strongly, which by itself makes the side with HF too high.", "smiles": "F + [OH][GeH2][GeH3] >> [GeH4] + [OH][GeH2][F]", "free_energy_at_25_C_kJ_per_mol": {"ωB97M-V": -50.5, "PBE0-D3(BJ)": -36.7, "r²SCAN-D4": -49.8, "LC-ωPBE-D3(BJ)": -46.8, "CCSD(T)": -41.9, "ωB97M-V in C-PCM": -48.2}, "energy_without_thermal_terms_by_ωB97M-V_kJ_per_mol": -43.4}, "other_saddles_or_held_points": {"about": "These are the structures' own B3LYP-D4 energies, with no thermal terms, above the reactants' complex. None is on the paths above.", "list": [{"between": ["the products' complex", "an intermediate with the bond broken and a new group on the centre"], "is_a_saddle": true, "energy_kJ_per_mol": 134.6, "changing_bonds_ang": ["Ge–H 1.85", "O–H 1.25"]}]}, "starts_in_the_search": 9040, "series": ["Ge–GeH₃, with H or OH on the centre, in which what changes is the number of OH groups on the centre", "MH₂(OH)–M′H₃, in which what changes is the elements M and M′", "GeH₂(OH)–GeH₃ with each etchant"], "structures_ang": {"the separate cluster": ["O 1.021 1.671 0.957", "Ge -0.526 0.808 0.470", "Ge 0.019 -1.160 -0.861", "H 1.632 1.067 1.407", "H -1.287 0.465 1.771", "H -1.271 1.908 -0.305", "H 0.928 -2.103 -0.048", "H -1.270 -1.915 -1.242", "H 0.755 -0.741 -2.148"], "the reactants' complex": ["O -0.945 -0.556 1.911", "Ge -0.885 -2.148 1.013", "Ge 1.182 -2.274 -0.275", "F -2.023 1.319 0.478", "N 0.385 2.378 0.184", "O 0.584 1.433 -2.533", "O 1.504 0.608 2.159", "O -1.813 0.266 -1.880", "H -1.395 0.152 1.364", "H -0.946 -3.206 2.133", "H -2.153 -2.217 0.136", "H 1.212 -1.199 -1.377", "H 2.395 -2.059 0.653", "H 1.310 -3.662 -0.936", "H 0.644 2.136 -0.794", "H -0.619 2.078 0.332", "H 0.497 3.384 0.341", "H 0.974 1.843 0.854", "H -0.262 0.942 -2.367", "H 1.256 0.740 -2.625", "H 0.637 0.123 2.121", "H 2.155 -0.028 1.824", "H -1.939 0.641 -0.961", "H -1.755 -0.693 -1.753"], "held point 1": ["O -1.360 -0.709 2.771", "Ge -0.405 0.611 1.888", "Ge 1.668 -0.375 1.069", "F 0.968 2.489 -0.546", "N -1.109 -1.374 -1.526", "O 3.329 2.152 -1.469", "O -2.522 -2.158 0.787", "O -0.820 1.357 -1.914", "H -0.798 -1.216 3.379", "H -1.436 1.036 0.835", "H -0.180 1.738 2.919", "H 2.854 0.563 1.357", "H 1.613 -0.679 -0.437", "H 1.899 -1.702 1.827", "H -1.604 -1.757 -2.338", "H -1.008 -0.329 -1.638", "H -0.174 -1.793 -1.483", "H -1.634 -1.623 -0.653", "H 2.400 2.300 -1.111", "H 3.514 2.929 -2.016", "H -2.388 -3.106 0.938", "H -2.110 -1.709 1.570", "H -0.092 1.814 -1.370", "H -0.604 1.542 -2.840"], "intermediate 1": ["O -1.703 0.124 2.358", "Ge -0.637 1.086 1.097", "Ge 1.408 -0.228 1.067", "F 0.504 2.222 -0.654", "N -0.864 -1.899 -1.571", "O 2.969 3.003 -0.413", "O -1.954 -2.194 1.016", "O -0.009 0.576 -2.561", "H -1.246 0.021 3.207", "H -1.655 0.953 -0.039", "H -0.572 2.471 1.764", "H 1.704 -0.784 -0.339", "H 1.296 -1.422 2.042", "H 2.612 0.631 1.506", "H -1.250 -1.917 -0.594", "H -0.589 -0.930 -1.875", "H -1.568 -2.270 -2.217", "H -0.036 -2.504 -1.609", "H 2.024 2.697 -0.498", "H 3.364 2.378 0.212", "H -1.434 -2.873 1.472", "H -1.875 -1.381 1.588", "H 0.190 1.245 -1.841", "H -0.681 0.995 -3.119"], "saddle 1": ["O -1.505 -0.457 0.631", "Ge -2.263 -0.291 -0.988", "Ge 0.113 1.874 -1.991", "F -3.782 -1.221 -0.596", "N 1.819 -0.817 1.305", "O -0.338 -2.619 1.784", "O 1.530 -1.183 -1.476", "O 0.158 1.548 1.528", "H -0.973 0.320 0.931", "H -1.639 -1.198 -2.041", "H -2.813 1.102 -1.274", "H 1.478 2.419 -2.618", "H -0.850 2.706 -2.950", "H 0.083 2.953 -0.799", "H 2.747 -0.887 1.732", "H 1.398 0.109 1.501", "H 1.876 -0.945 0.269", "H 1.183 -1.553 1.678", "H -0.712 -2.738 2.670", "H -0.873 -1.895 1.371", "H 2.299 -1.088 -2.060", "H 0.975 -0.385 -1.668", "H -0.099 2.086 2.293", "H 0.188 2.161 0.766"], "intermediate 2": ["O 0.144 -1.337 -1.234", "Ge -1.587 -1.640 -1.539", "Ge 1.207 -2.648 1.606", "F -2.442 -0.720 -0.235", "N -1.271 1.628 0.926", "O 1.459 1.020 -1.280", "O 1.448 1.082 1.507", "O -0.487 2.943 -1.466", "H -1.761 0.762 0.655", "H -1.968 -0.933 -2.834", "H -1.986 -3.088 -1.270", "H 0.226 -3.229 2.726", "H 2.400 -3.662 1.924", "H 1.788 -1.486 2.556", "H -1.816 2.135 1.630", "H -0.321 1.393 1.298", "H -1.138 2.215 0.072", "H 0.992 0.147 -1.349", "H 2.235 0.954 -1.857", "H 0.251 2.290 -1.541", "H 1.622 1.049 0.539", "H 0.482 -1.816 -0.409", "H 1.573 0.164 1.815", "H -1.050 2.778 -2.238"], "saddle 2": ["O -1.485 0.136 0.084", "Ge -3.211 -0.189 0.214", "Ge 0.323 -2.135 -0.984", "F -3.437 -0.813 1.898", "N 2.407 0.242 1.120", "O -0.415 2.228 -1.190", "O 2.076 1.162 -1.516", "O -0.079 0.836 2.252", "H 2.342 0.594 0.132", "H -4.048 1.094 0.184", "H -3.659 -1.361 -0.667", "H 1.163 -1.782 -2.271", "H 1.482 -2.597 -0.021", "H -0.268 -3.531 -1.407", "H 3.192 0.690 1.603", "H 1.506 0.451 1.619", "H 2.555 -0.774 1.102", "H -0.889 1.472 -0.742", "H -0.894 2.374 -2.019", "H -0.341 0.257 2.984", "H 1.169 1.563 -1.462", "H -0.780 -0.839 -0.360", "H 1.954 0.353 -2.039", "H -0.663 0.569 1.487"], "the products' complex": ["O 0.326 2.251 -1.101", "Ge 1.578 1.307 -0.138", "Ge -0.088 -2.772 1.480", "F 0.679 2.243 1.497", "N -1.617 0.864 1.591", "O 0.208 -1.425 -2.282", "O 2.154 0.359 -1.683", "O -1.692 0.354 -1.218", "H -0.050 2.931 -0.518", "H 2.848 2.099 0.188", "H 1.151 0.015 0.559", "H -0.411 -4.129 2.133", "H 0.046 -1.700 2.576", "H 1.232 -2.880 0.700", "H -1.535 0.046 2.203", "H -2.434 1.415 1.873", "H -1.727 0.550 0.598", "H -0.740 1.448 1.658", "H 0.953 -0.778 -2.140", "H 0.109 -1.486 -3.243", "H 2.455 0.944 -2.395", "H -1.226 -2.381 0.524", "H -1.069 1.115 -1.295", "H -1.149 -0.391 -1.565"], "saddle 3": ["O -1.288 0.616 0.406", "Ge -1.630 -0.444 -1.011", "Ge -0.296 3.105 -1.685", "F -2.568 -1.725 -0.163", "N 1.857 -1.520 0.547", "O -0.013 -0.632 2.450", "O 2.053 0.640 -1.216", "O -1.334 -3.075 2.023", "H -0.837 1.424 0.052", "H -0.385 -1.160 -1.528", "H -2.622 0.190 -1.983", "H 0.853 4.113 -2.141", "H -0.989 2.999 -3.118", "H -1.277 4.231 -1.125", "H 1.258 -1.227 1.352", "H 2.781 -1.811 0.883", "H 1.413 -2.309 0.065", "H 1.954 -0.713 -0.117", "H -0.501 -0.074 1.792", "H 0.150 -0.072 3.224", "H 2.824 1.210 -1.074", "H 1.281 1.259 -1.206", "H -1.833 -2.752 1.251", "H -0.853 -2.275 2.321"]}, "run_times": ["search by a learned potential (OrbMol-v2) plus a model of solvation (24 atoms): 637 s on 32 vCPUs (AMD EPYC).", "convergence of saddles, with the descents to their ends, by B3LYP-D4 in C-PCM water, in PySCF, 8 runs (24 atoms): 341 to 1,020 s each on 8 vCPUs (AMD EPYC, Intel Xeon).", "relaxation of the lowest candidates by B3LYP-D4 in C-PCM water, in PySCF, 5 runs (24 atoms): 32 to 461 s each on 8 vCPUs (AMD EPYC, Intel Xeon).", "vibrations by B3LYP-D4 in C-PCM water, in PySCF, 8 runs (24 atoms): 516 to 1,065 s each on 16 vCPUs (AMD EPYC, Intel Xeon).", "def2-TZVPD single points in PySCF, in four functionals in SMD water, and in ωB97M-V also in C-PCM and a vacuum, 15 runs (2 to 24 atoms): 11 to 772 s each on 4 vCPUs (AMD EPYC, Intel Xeon).", "search by a learned potential (OrbMol-v2) plus a model of solvation, 4 runs (2 to 9 atoms): 11 to 26 s each on 4 vCPUs (AMD EPYC).", "relaxation of the lowest candidates by B3LYP-D4 in C-PCM water, in PySCF, 5 runs (2 to 15 atoms): 12 to 152 s each on 4 vCPUs (AMD EPYC).", "vibrations by B3LYP-D4 in C-PCM water, in PySCF, 5 runs (2 to 15 atoms): 7 to 250 s each on 4 vCPUs (AMD EPYC).", "search by a learned potential (OrbMol-v2) plus a model of solvation (15 atoms): 397 s on 16 vCPUs (AMD EPYC)."]}